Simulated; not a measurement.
{"step": "RuCl2(CO)3* → RuCl(CO)3* + Cl*", "face": "CsCl-type RuSi(110)", "about": "Part of a network of reactions for the thermal atomic layer deposition of RuSi on itself. The slab was cut from the crystal at rev-vdW-DF2's lattice (a = 2.931 Å), and is 6.3 Å thick, with its lowest 50% of atoms held and Ru and Si outermost. In rev-vdW-DF2 it had the lowest surface energy of 8 endings of 5 low-index faces that aren't polar, each in its smallest cell, at chemical potentials midway between those of the film's equilibria with its two neighbouring solids. In rev-vdW-DF2's tests of this slab with Cl, CO and an adatom, a finer k-mesh than the energies' moved an energy of adsorption by up to 0.03 eV (1.5%), a wider cell (where the site was the same) by 0.02 eV (1.1%), and more held layers by 0.04 eV (2.2%), where the percentages are of those energies' mean size. The film is taken to be this form of the crystal, though it may grow in another, or be amorphous.", "method": "Plane-wave PAW DFT in our DFT code. rev-vdW-DF2 made the structures and vibrations, from starts that learned potentials proposed, and r²SCAN+rVV10, optB88-vdW and RPBE are single points on those structures. optB88-vdW is close kin to rev-vdW-DF2, so their agreement shows little, and RPBE has no dispersion, so it binds large fragments too weakly. A star marks what is adsorbed. Each fragment is alone in its cell on a clean face, where a film that grows is crowded and rough. Energies are electronic, with no zero-point energy unless they say so. The slab is Ru32Si32, with its lowest 32 atoms held, in a cell of 0.97 nm² by 25 Å, with a dipole correction. Its k-mesh is 2×2 shifted for structures and 3×3 for energies, which are extrapolated from a Gaussian smearing of 0.2 eV. Each energy had a search for lower electronic states. rev-vdW-DF2's also tested for a magnet, and the other methods have spin only where it found one. Wavenumbers are with the slab held still, so by the reduced mass the stretch of a bond to one of its atoms is too low, by up to about half where that atom is much the lighter. Reactants and products are each at their lowest found, and apart, from runs that aren't among those timed here. For a metal complex that any cycle doses, a whole silane, H2, O2, O3 and N2O, that is only among the forms in which it lands from the gas. Free molecules and solids were relaxed in rev-vdW-DF2 too, in cells and meshes of their own, and each method has one cutoff for them and the slab. Atoms count as bonded within 1.22 times the sum of their covalent radii plus 0.1 Å, and hollows of different stacking aren't told apart.", "search": "The learned potential PET-MAD began 18 scans and 40 guesses with the bonds half made, and refined the lowest, which it also tried at 24 other places. Another learned potential climbed from 32 copies of the lowest tops. DFT tried 2 of the lowest paths, and a lower one may exist. Moves between sites and conformers are taken to be faster than the step. One calculator jumped between all these structures, which is the likely cause of any warning on its trajectory's energy.", "known_errors": ["Against 15 barriers of small molecules on Ru, Rh, Ir and NiAl, derived from measurements (three are those of functionals that match molecular beams, one of them RPBE), the mean absolute error was 0.41 eV (46% of the mean size) in rev-vdW-DF2, 0.50 (55%) in r²SCAN+rVV10, 0.35 (39%) in optB88-vdW and 0.16 (18%) in RPBE. On average rev-vdW-DF2 put the 7 from the gas 0.56 eV (77%) too low, the 5 splittings on the surface 0.29 eV (31%) too low and the 3 recombinations 0.28 eV (22%) too high. In rev-vdW-DF2, 29 differences between them of over 0.2 eV (0.87 on average) were 58% off, and 86% had the right sign. So rev-vdW-DF2 missed our pass mark (0.2 eV and 25%, with differences under 50% off and 85% right in sign). RPBE met it. Trends between faces are barely tested. No measured case had a halogen, a precursor or a large ligand, or was on Mo or a silicide.", "In all 26 whole reactions that were checked against tabulated enthalpies (of metal halides, carbonyls and RuO₄), all four methods put the way from the gaseous precursor to the film too far uphill, by a mean 1.6 to 1.9 eV a molecule (47% to 57% of the mean size). Their spread doesn't show this error, and how it's shared among the steps is unknown.", "A random 162 steps were searched again on PET-MAD alone, about three times as hard and from another seed. In rev-vdW-DF2 its top was over 0.1 eV lower (about 14% of a typical barrier) in 24, and that much higher in 11. Only 10 of the lower ones were converged saddles that lead to the products, and those were at most 0.5 eV lower.", "As a test of the program alone, VASP made r²SCAN+rVV10 single points on the same structures for 1099 steps of smaller fragments without spin. Its barriers differed from our DFT code's by a mean 0.004 eV (0.6% of their mean size), and by at most 0.03."], "outcome": "The top is a saddle that was converged on DFT's forces, with a negative curvature along its mode. DFT relaxations from its two sides gave the structures before and after it. Those could stop at 0.05 eV/Å, so either may be a shelf and no true minimum.", "top_above_the_reactants_eV": {"rev-vdW-DF2": 0.28, "r²SCAN+rVV10": 0.27, "optB88-vdW": 0.28, "RPBE": 0.19, "range": "0.09 eV, 35% of their mean size (0.01 eV without RPBE)"}, "top_above_the_free_molecule_eV": {"rev-vdW-DF2": -2.88, "r²SCAN+rVV10": -3.1, "optB88-vdW": -2.82, "RPBE": -0.99, "range": "2.11 eV, 86% of their mean size (0.28 eV without RPBE)", "signs": "agree"}, "reaction_energy_eV": {"rev-vdW-DF2": -0.16, "r²SCAN+rVV10": -0.17, "optB88-vdW": -0.14, "RPBE": -0.24, "range": "0.10 eV, 56% of their mean size (0.03 eV without RPBE)", "signs": "agree"}, "rates": {"about": "By transition-state theory, at kT/h over the highest in free energy of the top and the two sides, with no tunnelling, diffusion or count of equivalent paths. Where two fragments meet, a constant is per site, and is to be multiplied by both coverages. The adsorbate's atoms vibrate harmonically on a rigid slab, with imaginary modes and those under 50 cm⁻¹ raised to that, which understates the entropy of what is loosely bound.", "°C": [200, 300, 400], "forward": {"rev-vdW-DF2_zero_point_change_to_the_top_eV": -0.02, "rev-vdW-DF2_prefactor_over_the_top_at_300_°C_per_s": "7.4e+12", "log10_rate_constant_per_s": {"rev-vdW-DF2": [10.1, 10.6, 11.0], "r²SCAN+rVV10": [10.2, 10.7, 11.0], "optB88-vdW": [10.1, 10.6, 10.9], "RPBE": [11.0, 11.4, 11.6], "range": [0.9, 0.8, 0.7], "range_without_RPBE": [0.1, 0.1, 0.1]}}, "backward": {"rev-vdW-DF2_zero_point_change_to_the_top_eV": -0.01, "rev-vdW-DF2_prefactor_over_the_top_at_300_°C_per_s": "4.0e+12", "log10_rate_constant_per_s": {"rev-vdW-DF2": [8.1, 8.9, 9.5], "r²SCAN+rVV10": [8.1, 8.9, 9.4], "optB88-vdW": [8.3, 9.0, 9.6], "RPBE": [8.2, 8.9, 9.5], "range": [0.2, 0.1, 0.2], "range_without_RPBE": [0.2, 0.1, 0.2]}}, "from_the_gas": {"about": "Of an ideal gas that is trapped at every collision, and then either leaves or takes this step, on 15 sites a nm².", "collisions_per_site_and_s_at_10_Pa": [5000.0, 4600.0, 4200.0], "log10_chance_per_collision": {"rev-vdW-DF2": [0.0, 0.0, 0.0], "r²SCAN+rVV10": [0.0, 0.0, 0.0], "optB88-vdW": [0.0, 0.0, 0.0], "RPBE": [0.0, 0.0, 0.0], "range": [0.0, 0.0, 0.0], "range_without_RPBE": [0.0, 0.0, 0.0]}}}, "in_rev-vdW-DF2": {"apart": {"RuCl2(CO)3*": "Ru to 2 Ru and 1 Si; C to 1 Ru (×2); Cl to 1 Ru (×2)", "RuCl(CO)3*": "Ru to 2 Ru and 1 Si; C to 1 Ru (×2); Cl to 1 Ru", "Cl*": "Cl to 2 Ru"}, "along_the_path": {"before": {"eV_against_the_top_on_the_structures_mesh": -0.28, "parting_Ru1–Cl8_Å": 2.54, "bonded": "Ru to 2 Ru and 1 Si; C to 1 Ru (×2); Cl to 1 Ru (×2)"}, "top": {"eV_against_the_top_on_the_structures_mesh": 0.0, "parting_Ru1–Cl8_Å": 3.28, "bonded": "Ru to 2 Ru and 1 Si; C to 1 Ru (×2); Cl to 1 Ru and 1 Si; Cl to 1 Ru"}, "after": {"eV_against_the_top_on_the_structures_mesh": -0.32, "parting_Ru1–Cl8_Å": 4.72, "bonded": "Ru to 2 Ru and 1 Si; C to 1 Ru (×2); Cl to 2 Ru and 1 Si; Cl to 1 Ru"}}, "at_the_top": {"bonds_to_the_slab_Å": {"Ru1–Si(s)": [2.44], "Ru1–Ru(s)": [2.92, 2.92], "C2–Ru(s)": [2.27], "C6–Ru(s)": [2.12], "Cl8–Si(s)": [2.46], "Cl8–Ru(s)": [2.58], "Cl9–Ru(s)": [2.52]}, "own_bonds_Å": {"Ru1–C2": 1.95, "C2–O3": 1.18, "Ru1–C4": 1.95, "C4–O5": 1.15, "Ru1–C6": 1.98, "C6–O7": 1.18, "Ru1–Cl9": 2.51}, "bader_charge_e": -1.16, "bader_charges_e": {"Ru1": 0.56, "C2": 0.79, "O3": -1.09, "C4": 0.98, "O5": -1.07, "C6": 0.77, "O7": -1.1, "Cl8": -0.53, "Cl9": -0.47}, "work_function_eV": {"clean": 5.14, "with_it": 5.67}, "d_band_centre_of_the_bonded_atoms_when_clean_eV": -1.33, "largest_move_of_a_slab_atom_Å": 0.16, "wavenumbers_cm-1": "64i 42 51 53 68 77 85 95 104 131 177 193 203 223 228 321 353 377 407 431 436 455 500 538 1782 1825 2029", "structure_Å": "Ru1 0.00 0.00 2.14; C2 -0.41 1.90 2.23; O3 -0.63 2.85 2.89; C4 0.35 0.11 4.06; O5 0.56 0.20 5.18; C6 -1.93 -0.46 2.11; O7 -2.76 -0.65 2.93; Cl8 3.13 0.96 2.01; Cl9 0.83 -2.37 2.28; Si(s) 0.70 -0.52 -0.14; Ru(s) -0.29 1.92 -0.04; Ru(s) -1.91 -0.49 0.00; Si(s) 2.26 1.98 -0.05; Ru(s) 3.24 -0.48 -0.14; Ru(s) 1.49 -2.93 -0.08"}}, "run_times": ["a search for a fragment's poses with the learned potential PET-MAD (73 atoms): 981 s on 16 vCPUs (AMD EPYC).", "a search for a step's saddles with the learned potential PET-MAD (73 atoms): 936 s on 16 vCPUs (AMD EPYC).", "rev-vdW-DF2 search for a saddle and its ends in our DFT code, with the learned potential PET-MAD choosing the steps, 2 runs (73 atoms): 435 to 461 s each on 16 vCPUs (AMD EPYC).", "rev-vdW-DF2 relaxation of a slab in our DFT code (64 atoms): 22 s on 16 vCPUs (AMD EPYC).", "rev-vdW-DF2 single point on a slab in our DFT code, with a search for lower electronic states, 3 runs (64 to 73 atoms): 13 to 257 s each on 16 vCPUs (AMD EPYC).", "r²SCAN+rVV10 single point on a slab in our DFT code, with a search for lower electronic states, 2 runs (64 to 73 atoms): 79 to 142 s each on 16 vCPUs (AMD EPYC).", "optB88-vdW single point on a slab in our DFT code, with a search for lower electronic states, 2 runs (64 to 73 atoms): 22 to 46 s each on 16 vCPUs (AMD EPYC).", "RPBE single point on a slab in our DFT code, with a search for lower electronic states, 2 runs (64 to 73 atoms): 19 to 38 s each on 16 vCPUs (AMD EPYC).", "searches for saddles and their ends with a learned potential, and not DFT (73 atoms): 49 s on one shared H100.", "rev-vdW-DF2 force constants of an adsorbate by finite differences in our DFT code, 2 runs (73 atoms): 290 to 463 s each on 16 vCPUs (AMD EPYC)."]}